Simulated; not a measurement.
{"formula": "Y3Au3Sb4", "space_group": "I-43d", "property": "second-order optical susceptibility", "method": {"name": "r²SCAN perturbation theory to third order, for the electrons at low frequency with the ions held", "program": "The DFT code, with our own scripts for the figures over directions", "known_error": "In our tests on CdTe, ZnGeP₂, GaAs and ZnO, whose gaps in r²SCAN are under 1.5 eV, the largest entries were 1.2, 1.2, 1.35 and 3.2 times those measured with infrared light (ZnO's by Zu et al., arXiv:2304.14532), and a smaller entry was far rougher."}, "notes": ["The response has local fields but no excitons, and keeps r²SCAN's own gap, which is about 0.8 eV on its k-mesh, though a mesh can miss the band edges.", "d is half of χ⁽²⁾, in Voigt's notation with x, y and z along a, b and c. Symmetry, and Kleinman's at low frequency, gives the entries that aren't listed, and all change sign in the inverted crystal.", "A powder's d is Kurtz and Perry's root mean square over orientations, which ignores phase matching. The largest d is a size, without its sign.", "A direction in square brackets is a lattice vector's.", "The values leave out spin–orbit coupling."], "caution": "The crystal's structure or ground state is in some doubt; see the notes after the results.", "structure": {"cell": {"a": 9.908}, "sites": [["Y", "12a", 0.375, 0, 0.25], ["Au", "12b", 0.875, 0, 0.25], ["Sb", "16c", 0.0867, 0.0867, 0.0867]], "relaxed_in": "r²SCAN", "starting_structure": "a measured one from the Crystallography Open Database"}, "values": {"powder_d_pm_per_V": 123, "largest_d_with_pump_and_harmonic_polarised_alike_pm_per_V": 168, "light_polarised_for_that_d": "along [111]", "d_pm_per_V": {"d14": 146}, "refractive_index": 4.757, "miller_ratio_pm_per_V": 0.012}, "ground_state": {"method": "r²SCAN", "program": "dft", "energy_above_hull_meV_per_atom": 0, "magnetic_order": "none"}, "notes_on_the_results": {"notes": ["Miller's ratio is the powder's d over the cube of the mean linear susceptibility. The run bounds its own numerical error at 0.39 pm/V in an entry of d.", "The remaining notes are on the crystal's structure and ground state.", "Without spin–orbit coupling, a narrow gap in r²SCAN of a compound of Sb, Te, Hg or Tl can be too wide as well as too narrow."]}, "run_times": {"this_property": ["r²SCAN DFPT Raman tensors and χ⁽²⁾ with their ground state (20 atoms, 3×3×3 k-mesh, 5×5×5 k-mesh for the density and further k-points of its own for the field's response): 7.3 min on 16 vCPUs (Intel Xeon)."]}}